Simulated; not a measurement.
{"formula": "Cu6Sn5", "space_group": "C2/c", "property": "dilute substitutional solute", "of": {"solute": "Se"}, "method": {"name": "r²SCAN supercell, relaxed in a fixed cell and corrected for its strain", "program": "dft", "known_error": "In pure non-magnetic metals, plain r²SCAN missed 22 measured heats of solution by 0.13 eV on average and up to 0.5, 32 changes of volume by 0.6 Å³ and up to 3.8, with transition metals' the worst, and 18 bindings with a vacancy by 0.07 eV and up to 0.2, and all three heats at saturation were 0.3 to 0.7 eV too high; no compound was checked."}, "notes": ["One atom of Se took the place of one of Sn or Cu in a supercell of 66 atoms that repeats every 9.8 Å, and the atoms were relaxed in the fixed cell. Each of seven unlike sites was calculated.", "No site between the atoms was calculated. Each relaxation kept its starting symmetry, so a lower form with less would have been missed. Zero-point motion and the entropy of vibrations are left out.", "An element's sites are numbered in the order in which the structure lists them.", "The values leave out spin–orbit coupling.", "The remaining notes are on the crystal's structure and ground state.", "r²SCAN puts grey tin, the reference for Sn, about 0.1 eV per atom too far below white tin, the metal (against the real difference in Mehl et al., arXiv:2010.07168). So a metal's formation energy can be about 0.1 eV too high for each Sn atom, as our fit to measured intermetallics also finds, with a wide scatter. That changes its energy above the hull only where elemental Sn is a competing phase."], "values": {"replaces": "Sn", "site": ["Sn", "8f", 0.2136, 0.1557, 0.143], "heat_of_solution_from_its_element_eV": 0.01, "chemical_potential_of_the_replaced_atom_for_that_heat_from_its_element_eV": 0.0, "heat_of_solution_at_saturation_eV": 0.92, "change_of_volume_Å3_per_solute_atom": -1.3}, "structure": {"cell": {"a": 10.985, "b": 7.275, "c": 9.833, "beta": 98.59}, "sites": [["Cu", "4a", 0, 0, 0], ["Cu", "4e", 0, 0.1616, 0.25], ["Cu", "8f", 0.1014, 0.475, 0.2034], ["Cu", "8f", 0.1937, 0.0045, 0.8915], ["Sn", "4e", 0, 0.8012, 0.25], ["Sn", "8f", 0.1081, 0.3373, 0.4707], ["Sn", "8f", 0.2136, 0.1557, 0.143]], "relaxed_in": "r²SCAN", "starting_structure": "a measured one from the Crystallography Open Database"}, "ground_state": {"method": "r²SCAN", "program": "dft", "energy_above_hull_meV_per_atom": 19, "magnetic_order": "none"}, "notes_on_the_results": {"notes": ["Its heat of solution on Sn3 is 0.01 eV, counted from trigonal Se (space group P3_121). That is for the growth of the host that favours the solute most, with a chemical potential, counted from the element at 0 K, of 0.00 eV for Sn, in equilibrium with elemental Cu. It would be 0.17 eV on Sn1, 0.19 eV on Sn2, 1.18 eV on Cu1, 1.21 eV on Cu4, 1.37 eV on Cu3 and 2.13 eV on Cu2, in the growth that favours each. At saturation the heat on Sn3 is 0.92 eV, with chemical potentials, counted from the elements at 0 K, of −0.91 eV for Se and 0.00 eV for Sn, in equilibrium with elemental Cu and solid SnSe from the Materials Project. The higher that is, the less dissolves.", "Relaxing moves the nearest atoms: 7 Cu by 0.04 Å inwards on average. By the cell's stress and the host's bulk modulus, each atom of Se would shrink the crystal by 1.3 Å³, or 8% of a mean atom's volume. No moment was put on the solute."]}, "run_times": {"this_property": ["Choice of a supercell: 2 s on 16 vCPUs (AMD EPYC).", "r²SCAN single point, 17 runs: from 42 s (22 atoms, 405 k-points) to 8.8 min (66 atoms, 135 k-points) on 16 vCPUs, summing to 68 min.", "r²SCAN relaxation in a fixed cell, 14 runs (66 atoms, 16 k-points): from 69 s (4 steps) to 2.7 min (6 steps) on 16 vCPUs (AMD EPYC), summing to 25 min.", "Together these used 25 vCPU-hours.", "Its runs, timed or not, include those on the perfect crystal, but not any shared ones behind its elements' energies and its competing phases."]}}